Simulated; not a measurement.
{"formula": "TlIn3S5", "space_group": "C2/m", "property": "elastic stiffness", "method": {"name": "r²SCAN, from the stresses under strains of about 1% with the atoms relaxed, at 0 K", "program": "dft", "known_error": "In our tests of r²SCAN on semiconductors and insulators without moments, the bulk modulus was typically 6% from the measured one (167 crystals), and the shear modulus 4%, mostly too high (57)."}, "notes": ["The constants are the independent ones, in Voigt's notation, with x along a and y in the plane of a and b.", "The first three moduli are a polycrystal's, as Hill's means of Reuss's and Voigt's bounds, and they give the sound speeds and the Debye temperature. The hydrostatic bulk modulus is a single crystal's, in the limit of zero pressure. The minimum conductivity is Cahill's estimate of what vibrations alone would carry in the same solid fully disordered, at high temperature, and isn't the crystal's.", "An elastically stable crystal can still have unstable vibrations.", "The values leave out spin–orbit coupling.", "The remaining notes are on the crystal's structure and ground state.", "The gap in r²SCAN is typically 20 to 30% too narrow, by our tests."], "structure": {"cell": {"a": 20.585, "b": 3.86, "c": 12.926, "beta": 121.52}, "sites": [["Tl", "4i", 0.2372, 0, 0.2987], ["In", "2a", 0, 0, 0], ["In", "2c", 0, 0, 0.5], ["In", "4i", 0.3374, 0, 0.0986], ["In", "4i", 0.4537, 0, 0.6947], ["S", "4i", 0.0725, 0, 0.8894], ["S", "4i", 0.113, 0, 0.4498], ["S", "4i", 0.239, 0, 0.8709], ["S", "4i", 0.4128, 0, 0.8442], ["S", "4i", 0.4357, 0, 0.3435]], "relaxed_in": "r²SCAN", "starting_structure": "a measured one from the Crystallography Open Database"}, "values": {"bulk_modulus_GPa": 37.8, "shear_modulus_GPa": 16.8, "young_modulus_GPa": 43.8, "poisson_ratio": 0.31, "elastically_stable": true, "elastic_constants_GPa": {"C11": 49.1, "C12": 16.3, "C13": 29.6, "C22": 89.1, "C23": 31.1, "C33": 69.4, "C44": 9.3, "C55": 22.3, "C66": 18.2, "C15": -4.2, "C25": -7.1, "C35": -11.2, "C46": -3.9}, "density_g_per_cm3": 5.38, "hydrostatic_bulk_modulus_GPa": 35.5, "bulk_modulus_bounds_GPa": [35.5, 40.2], "shear_modulus_bounds_GPa": [14.9, 18.7], "universal_anisotropy_index": 1.4, "bulk_over_shear_modulus": 2.26, "young_moduli_along_x_y_z_GPa": [36.3, 74.7, 43.7], "linear_compressibilities_along_x_y_z_per_TPa": [15.0, 6.96, 6.2], "longitudinal_sound_speed_km_per_s": 3.34, "transverse_sound_speed_km_per_s": 1.77, "mean_sound_speed_km_per_s": 1.97, "debye_temperature_K": 203, "minimum_lattice_thermal_conductivity_W_per_m_K": 0.46}, "ground_state": {"method": "r²SCAN", "program": "dft", "energy_above_hull_meV_per_atom": 0, "magnetic_order": "none"}, "run_times": {"this_property": ["r²SCAN relaxation in a fixed cell for the elastic constants, 9 runs (18 atoms, 48 k-points): from 10 s (1 step) to 37 s (6 steps) on 16 vCPUs (AMD EPYC), summing to 3.7 min."]}}